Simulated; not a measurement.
{"formula": "C12H8Cl3NO2S", "space_group": "P-1", "property": "electric field gradients and quadrupole couplings", "method": {"name": "r²SCAN+rVV10", "program": "dft", "known_error": "In our tests on 74 crystals, 83 quadrupole couplings of various elements lay typically 10% from the measured ones, and within 25% four times in five, though small ones can be far off."}, "notes": ["The gradients are for atoms at rest. Vzz is the tensor's principal value of largest size. A coupling is the size of eQVzz/h, for the isotope's tabulated quadrupole moment Q (Stone, IAEA, INDC(NDS)-0833, 2021). A site's number counts its element's sites in the structure's order.", "Our tests had no ²H, and no ¹⁴N in a molecule. Where water or a CH₃, NH₃ or NH₄ group turns, a measured coupling is an average, and can be far smaller.", "The remaining notes are on the crystal's structure and ground state.", "In a crystal of molecules, the gap in r²SCAN+rVV10 was typically 35 to 45% narrower than by G₀W₀ in our tests."], "structure": {"cell": {"a": 6.258, "b": 10.228, "c": 11.288, "alpha": 68.95, "beta": 78.7, "gamma": 77.91}, "sites": [["C", "2i", 0.0128, 0.2929, 0.0126], ["C", "2i", 0.0379, 0.7624, 0.1706], ["C", "2i", 0.0434, 0.9616, 0.6485], ["C", "2i", 0.064, 0.2995, 0.3263], ["C", "2i", 0.0917, 0.7736, 0.0425], ["C", "2i", 0.1237, 0.3177, 0.7552], ["C", "2i", 0.1528, 0.7268, 0.6341], ["C", "2i", 0.1725, 0.0655, 0.3144], ["C", "2i", 0.1765, 0.3711, 0.9377], ["C", "2i", 0.2061, 0.8565, 0.6231], ["C", "2i", 0.2281, 0.1955, 0.2995], ["C", "2i", 0.2337, 0.3847, 0.8084], ["H", "2i", 0.0346, 0.7156, 0.8879], ["H", "2i", 0.0834, 0.064, 0.6365], ["H", "2i", 0.1246, 0.8119, 0.2128], ["H", "2i", 0.1063, 0.4011, 0.3152], ["H", "2i", 0.2614, 0.4231, 0.9788], ["H", "2i", 0.3236, 0.5998, 0.5229], ["H", "2i", 0.3749, 0.8758, 0.591], ["H", "2i", 0.3952, 0.2172, 0.2657], ["O", "2i", 0.3948, 0.588, 0.3479], ["O", "2i", 0.4963, 0.5498, 0.8024], ["N", "2i", 0.324, 0.6226, 0.6038], ["S", "2i", 0.4371, 0.4919, 0.7169], ["Cl", "2i", 0.1774, 0.3355, 0.5945], ["Cl", "2i", 0.2949, 0.8725, 0.951], ["Cl", "2i", 0.379, 0.9312, 0.2906]], "relaxed_in": "r²SCAN+rVV10", "starting_structure": "a measured one from the Crystallography Open Database"}, "values": {"sites": {"C1": {"Vzz_1e21_V_per_m2": 2.51, "asymmetry": 0.24}, "C2": {"Vzz_1e21_V_per_m2": 2.28, "asymmetry": 0.36}, "C3": {"Vzz_1e21_V_per_m2": 2.57, "asymmetry": 0.22}, "C4": {"Vzz_1e21_V_per_m2": 3.01, "asymmetry": 0.05}, "C5": {"Vzz_1e21_V_per_m2": -3.59, "asymmetry": 0.35}, "C6": {"Vzz_1e21_V_per_m2": -3.13, "asymmetry": 0.63}, "C7": {"Vzz_1e21_V_per_m2": -2.77, "asymmetry": 0.33}, "C8": {"Vzz_1e21_V_per_m2": -3.6, "asymmetry": 0.61}, "C9": {"Vzz_1e21_V_per_m2": 3.25, "asymmetry": 0.31}, "C10": {"Vzz_1e21_V_per_m2": 2.98, "asymmetry": 0.11}, "C11": {"Vzz_1e21_V_per_m2": 2.71, "asymmetry": 0.26}, "C12": {"Vzz_1e21_V_per_m2": -1.53, "asymmetry": 0.33}, "H1": {"Vzz_1e21_V_per_m2": 2.89, "asymmetry": 0.07, "isotope": "2H", "quadrupole_coupling_size_MHz": 0.2, "highest_NQR_line_MHz": 0.153}, "H2": {"Vzz_1e21_V_per_m2": 2.85, "asymmetry": 0.07, "isotope": "2H", "quadrupole_coupling_size_MHz": 0.197, "highest_NQR_line_MHz": 0.151}, "H3": {"Vzz_1e21_V_per_m2": 2.84, "asymmetry": 0.08, "isotope": "2H", "quadrupole_coupling_size_MHz": 0.196, "highest_NQR_line_MHz": 0.151}, "H4": {"Vzz_1e21_V_per_m2": 2.84, "asymmetry": 0.05, "isotope": "2H", "quadrupole_coupling_size_MHz": 0.196, "highest_NQR_line_MHz": 0.15}, "H5": {"Vzz_1e21_V_per_m2": 2.81, "asymmetry": 0.05, "isotope": "2H", "quadrupole_coupling_size_MHz": 0.194, "highest_NQR_line_MHz": 0.148}, "H6": {"Vzz_1e21_V_per_m2": 3.2, "asymmetry": 0.22, "isotope": "2H", "quadrupole_coupling_size_MHz": 0.221, "highest_NQR_line_MHz": 0.178}, "H7": {"Vzz_1e21_V_per_m2": 2.89, "asymmetry": 0.05, "isotope": "2H", "quadrupole_coupling_size_MHz": 0.2, "highest_NQR_line_MHz": 0.152}, "H8": {"Vzz_1e21_V_per_m2": 2.85, "asymmetry": 0.05, "isotope": "2H", "quadrupole_coupling_size_MHz": 0.197, "highest_NQR_line_MHz": 0.15}, "O1": {"Vzz_1e21_V_per_m2": 12.1, "asymmetry": 0.13, "isotope": "17O", "quadrupole_coupling_size_MHz": 7.46, "highest_NQR_line_MHz": 2.23}, "O2": {"Vzz_1e21_V_per_m2": 11.4, "asymmetry": 0.22, "isotope": "17O", "quadrupole_coupling_size_MHz": 7.05, "highest_NQR_line_MHz": 2.09}, "N": {"Vzz_1e21_V_per_m2": -10.9, "asymmetry": 0.3, "isotope": "14N", "quadrupole_coupling_size_MHz": 5.39, "highest_NQR_line_MHz": 4.45}, "S": {"Vzz_1e21_V_per_m2": 3.48, "asymmetry": 0.37, "isotope": "33S", "quadrupole_coupling_size_MHz": 5.84, "highest_NQR_line_MHz": 2.99}, "Cl1": {"Vzz_1e21_V_per_m2": 36.0, "asymmetry": 0.15, "Vzz_axis": "towards a neighbouring C", "isotope": "35Cl", "quadrupole_coupling_size_MHz": 71.2, "highest_NQR_line_MHz": 35.7}, "Cl2": {"Vzz_1e21_V_per_m2": 35.5, "asymmetry": 0.16, "Vzz_axis": "towards a neighbouring C", "isotope": "35Cl", "quadrupole_coupling_size_MHz": 70.1, "highest_NQR_line_MHz": 35.2}, "Cl3": {"Vzz_1e21_V_per_m2": 34.8, "asymmetry": 0.13, "Vzz_axis": "towards a neighbouring C", "isotope": "35Cl", "quadrupole_coupling_size_MHz": 68.7, "highest_NQR_line_MHz": 34.4}}}, "ground_state": {"method": "r²SCAN+rVV10", "program": "dft", "energy_above_hull_meV_per_atom": 303, "magnetic_order": "none"}, "notes_on_the_results": {"notes": ["By Löwdin's projections, Cl1's p orbital along the axis of Vzz holds 1.26 electrons, and the two across it 1.93 each on average; Cl2's p orbital along the axis of Vzz holds 1.26 electrons, and the two across it 1.93 each on average; Cl3's p orbital along the axis of Vzz holds 1.27 electrons, and the two across it 1.93 each on average. These counts move charge from anions to cations, so they compare only between sites with like neighbours, and to about 0.03 electron. In our tests such counts followed large changes of a gradient, but not always those of about 10%.", "The remaining notes are on the crystal's structure and ground state.", "Its volume ends 8% smaller than in the measured structure from which it began. The calculation leaves out thermal and zero-point expansion."]}, "run_times": {"this_property": ["r²SCAN+rVV10 single point with electric field gradients (54 atoms, 72 k-points): 33 s on 16 vCPUs (AMD EPYC).", "r²SCAN+rVV10 single point (54 atoms, 72 k-points): 51 s on 16 vCPUs (AMD EPYC).", "Together these used 22 vCPU-minutes."]}}